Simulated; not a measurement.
{"formula": "SrAgScSe3", "space_group": "P2_1/m", "property": "large polarons", "method": {"name": "r²SCAN, by Fröhlich's model and Feynman's solution of it, from the band masses, the Born charges and the vibrations at Γ", "program": "dft", "known_error": "In our tests on six simple semiconductors and halides, the electrons' coupling lay within 20% of the value that follows from measurements in five (listed by Devreese, arXiv:cond-mat/0004497) and was half of it in CuCl (whose measured phonon we took from memory), and holes, edges of d or f bands and compounds of Pb, Bi or Po weren't tested."}, "notes": ["Spin–orbit coupling is left out. Where an edge is made of the levels of Se, other than s levels, it can change that carrier's mass severalfold, and the other values change with the mass.", "Masses are in electron masses, at the polar phonons' energy from each band edge, and α is the Fröhlich coupling. The model leaves out short-range forces, which can trap a carrier whatever its α.", "Here k is in the reciprocal vectors of the cell that is given.", "The remaining notes are on the crystal's structure and ground state.", "r²SCAN puts Cu's and Ag's filled d levels too high, so such a compound's gap is typically 0.6 to 1.1 eV too narrow, and can close."], "caution": "Some of these results are doubtful; see the notes after them.", "values": {"electron_frohlich_coupling": 1.46, "electron_polaron_binding_meV": 39, "electron_polaron_mass_m_e": 0.76, "hole_frohlich_coupling": 1.58, "hole_polaron_binding_meV": 42, "hole_polaron_mass_m_e": 0.81, "mean_longitudinal_polar_phonon_meV": 27}, "structure": {"cell": {"a": 8.125, "b": 4.069, "c": 9.232, "beta": 105.75}, "sites": [["Ag", "2e", 0.0919, 0.25, 0.089], ["Sr", "2e", 0.212, 0.25, 0.7521], ["Sc", "2e", 0.6774, 0.25, 0.6604], ["Se", "2e", 0.1021, 0.25, 0.3728], ["Se", "2e", 0.5551, 0.25, 0.3545], ["Se", "2e", 0.7231, 0.25, 0.9675]], "relaxed_in": "r²SCAN", "starting_structure": "a calculated one from the Alexandria database"}, "ground_state": {"method": "r²SCAN", "program": "dft", "energy_above_hull_meV_per_atom": 18, "magnetic_order": "none"}, "notes_on_the_results": {"notes": ["ε∞ is 7.24 and ε₀ is 17.5, and 1/ε∞ − 1/ε₀, as a mean over directions, is 0.0805. The longitudinal polar modes that screen most lie between 18 and 33 meV.", "Electrons, at the zone-boundary point k = (0, 0, 0.5): the conductivity mass is 0.56, and α uses ⟨√m⟩² = 0.63. Summed over the polar modes, α is 1.46, and with a mean phonon of 27 meV the length √(ħ/2mω) is 15.1 Å. The polaron is bound by 39.4 meV, and its mass is 0.76. With the band's anisotropy, the coupling is taken to add to the polaron's mass as α = 1.67 would in a round band. By direction and band, the masses run from about 0.40 to 2.1 or more, so one mass stands for them only roughly.", "Holes, at Γ: the conductivity mass is 0.54, and α uses ⟨√m⟩² = 0.72. Summed over the polar modes, α is 1.58, and with a mean phonon of 26 meV the length √(ħ/2mω) is 14.2 Å. The polaron is bound by 42.2 meV, and its mass is 0.81. With the band's anisotropy, the coupling is taken to add to the polaron's mass as α = 2.16 would in a round band. By direction and band, the masses run from about 0.22 to 2.6 or more, so one mass stands for them only roughly.", "With so narrow a calculated gap, ε∞ and a light band's mass can be far off, and the polarons' values with them."]}, "run_times": {"this_property": ["r²SCAN DFPT Γ-point phonons, permittivity and Born charges with their ground state (12 atoms, 80 k-points, further k-points of its own for the field's response): 2.4 min on 16 vCPUs (Intel Xeon).", "r²SCAN single point with band energies, 2 runs (12 atoms, 80 k-points, bands at 105 k-points): 10 to 20 s each on 16 vCPUs.", "Together these used 47 vCPU-minutes."]}}